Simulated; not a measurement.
{"subject": "a clean grain boundary", "material": "Rh (fcc)", "boundary": "Σ17 (223)[1-10] symmetric tilt boundary", "method": "Plane-wave PAW DFT in our DFT code, at 0 K, without vibrations or spin–orbit coupling. The cell is a periodic bicrystal of 54 atoms, with two equivalent boundaries about 13 Å apart. r²SCAN relaxed its atoms (to 0.01 eV/Å, from a shaken start in place of the program's test for saddles) and its third vector, with the other two held at r²SCAN's bulk lattice. The boundary's energy is the bicrystal's excess over the perfect crystal, on the same k-points in the plane. The work of separation is the energy to part one boundary into two faces in the same repeat, so it has no plastic work and no larger reconstruction. The faces are as the cut leaves them, and may keep part of the boundary. r²SCAN relaxed the faces on a coarser mesh, and their energy is on the bicrystal's. The values in PBEsol and RPBE are single points on r²SCAN's structures, scaled evenly to each method's own bulk volume. The bicrystal's mesh has 112 k-points, a Gaussian smearing of 0.15 eV is extrapolated to none, and the smooth cutoff's middle is 450 eV in r²SCAN, 450 eV in PBEsol and 450 eV in RPBE. The search for lower electronic states was on for these energies.", "search": "Potentials only proposed the structures. 3,727 trials, many with annealing, varied the grains' slide and the boundary's number of atoms, in repeats of up to 2 coincidence cells. Most ran on the learned potential NEP89, and the learned potential PET-MAD ranked the best. The first two searches, which were independent, ended on the same energy. r²SCAN relaxed 3 candidates, and this is the lowest that ended soundly, or the simplest within 0.003 J/m² plus 0.7% of it. The cut is the weakest that the potential found among 43 flat and wavy ones.", "lab_check": "This sort missed its lab check, of clean boundaries in metals. The median of three of our higher-energy boundaries stood for a polycrystal. The energies were measured hot, and ours are at 0 K. Works of separation are unchecked.", "our_tests": "These are of samples from all our crystals. Of 62 boundaries searched again, about three times as long and from other seeds, 4 fell by 3 to 5% in energy and no other by over 1%. In 30, grains 1.7 times as thick changed the energy by 1.3% on average (at most 6.5%), and the excess volume by 0.03 Å (10% of its mean). Relaxing 13 again, with no symmetry and the program's own tolerances and test for saddles, left 12 within 0.5%, while one grain of the other transformed. On six, VASP's r²SCAN was within 3% of our DFT code's in the work of separation, and in the energy within 4%, or 0.003 J/m² for a twin of 0.02.", "geometry": {"relation": "The upper grain is the lower one turned by 180° about the boundary's normal.", "disorientation_deg": 61.9, "lower_grain's_directions": {"x": "[1-10]", "y": "[33-4]"}, "r²SCAN_lattice_constants_A": [3.801, 3.801, 3.801], "in_series": ["symmetric tilt about [1-10], at 86.6° (the tilt angle, which is 0° on (001))"]}, "boundary_energy_J_m2": {"r²SCAN": 1.18, "PBEsol": 1.287, "RPBE": 1.053}, "work_of_separation_J_m2": {"r²SCAN": 3.84, "PBEsol": 4.14, "RPBE": 3.01}, "agreement": "The methods agree on the sign of the boundary's energy, and span 20% of r²SCAN's value. The methods agree on the sign of the work of separation, and span 29% of r²SCAN's value.", "r²SCAN_form": {"about": "A bond joins atoms within 3.24 Å. An atom is disturbed if its nearest shells, of twelve or more atoms, lie, as a root mean square, over a tenth of the shortest bond from their places in either grain. A hole's radius is the distance from its middle to the nearest nucleus. Counts are for one boundary.", "excess_volume_A3_per_A2": 0.19, "repeat_in_coincidence_cells": 1, "repeat's_area_A2": 29.8, "the_boundary's_plane_is": "a glide plane", "disturbed_atoms_per_nm2": 33.6, "net_bonds_missing_per_nm2": 13.4, "bonds_cut_in_separation_per_nm2": 40.3, "shortest_distances_A": {"bicrystal": {"Rh–Rh": 2.56}, "bulk": {"Rh–Rh": 2.69}}, "roomiest_hole's_radius_A": {"bicrystal": 2.08, "bulk": 1.9}}, "r²SCAN_sites": {"about": "The 7 most disturbed of the boundary's unlike sites, and then the bulk's.", "columns": ["element", "height_over_the_boundary_A", "in_each_repeat", "bonds", "shortest_bond_A", "mean_bond_A", "voronoi_volume_A3", "bader_charge_e"], "rows": [["Rh", 0.54, 2, 10, 2.56, 2.61, 13.7, 0.0], ["Rh", 1.7, 2, 12, 2.57, 2.7, 14.0, -0.02], ["Rh", 1.33, 2, 11, 2.56, 2.65, 13.8, -0.02], ["Rh", 2.1, 2, 11, 2.58, 2.7, 14.8, 0.01], ["Rh", 0.53, 2, 12, 2.65, 2.76, 15.0, 0.02], ["Rh", 2.73, 2, 12, 2.58, 2.68, 13.5, -0.02], ["Rh", 3.02, 2, 12, 2.58, 2.71, 14.1, -0.01], ["Rh", "bulk", null, 12, 2.69, 2.69, 13.7, 0.0]]}, "r²SCAN_other_forms": [{"repeat_in_coincidence_cells": 1, "boundary_energy_J_m2": 1.4, "excess_volume_A3_per_A2": 0.27}], "r²SCAN_structure": {"about": "The relaxed bicrystal, in Cartesian Å. One boundary lies at z = 12.64, and the other at about 0.", "cell": [[2.687, 0.0, 0.0], [0.0, 11.081, 0.0], [0.0, 0.0, 25.272]], "atoms": ["Rh 2.02 2.31 0.53", "Rh 0.67 4.60 0.54", "Rh 0.67 0.18 1.33", "Rh 2.02 8.86 1.70", "Rh 0.67 6.65 2.10", "Rh 2.02 4.40 2.73", "Rh 0.67 2.12 3.02", "Rh 2.02 10.90 3.58", "Rh 0.67 8.63 4.02", "Rh 2.02 6.36 4.46", "Rh 0.67 4.06 5.00", "Rh 2.02 1.80 5.35", "Rh 0.67 10.59 5.87", "Rh 2.02 8.31 6.32", "Rh 0.67 6.03 6.76", "Rh 2.02 3.75 7.29", "Rh 0.67 1.48 7.64", "Rh 2.02 10.26 8.18", "Rh 0.67 7.99 8.62", "Rh 2.02 5.72 9.06", "Rh 0.67 3.42 9.62", "Rh 2.02 1.14 9.90", "Rh 0.67 9.97 10.54", "Rh 2.02 7.76 10.94", "Rh 0.67 5.36 11.31", "Rh 0.67 0.94 12.10", "Rh 2.02 3.23 12.10", "Rh 0.67 8.77 13.17", "Rh 2.02 6.48 13.17", "Rh 2.02 10.90 13.96", "Rh 0.67 2.22 14.33", "Rh 2.02 4.43 14.73", "Rh 0.67 6.68 15.37", "Rh 2.02 8.96 15.66", "Rh 0.67 0.18 16.21", "Rh 2.02 2.45 16.65", "Rh 0.67 4.72 17.09", "Rh 2.02 7.02 17.63", "Rh 0.67 9.29 17.98", "Rh 2.02 0.49 18.51", "Rh 0.67 2.77 18.95", "Rh 2.02 5.05 19.40", "Rh 0.67 7.34 19.93", "Rh 2.02 9.60 20.28", "Rh 0.67 0.82 20.81", "Rh 2.02 3.09 21.26", "Rh 0.67 5.36 21.70", "Rh 2.02 7.66 22.25", "Rh 0.67 9.94 22.54", "Rh 2.02 1.11 23.17", "Rh 0.67 3.32 23.58", "Rh 2.02 5.72 23.95", "Rh 2.02 10.14 24.74", "Rh 0.67 7.86 24.74"]}, "notes_on_the_results": {"doubts": ["In r²SCAN the cleaved cell is spin-polarised."]}, "run_times": ["search for the boundary's low forms, on the learned potential NEP89 (in LAMMPS) and the learned potential PET-MAD, 2 runs: 826 to 841 s each on 16 vCPUs (AMD EPYC).", "r²SCAN relaxation of the bulk, in our DFT code (1 atoms): 15 s on 16 vCPUs (AMD EPYC).", "r²SCAN relaxation of one form of the boundary, with single points of it and of the perfect crystal, in our DFT code, 3 runs (52 to 56 atoms): 153 to 173 s each on 16 vCPUs (AMD EPYC).", "r²SCAN single points of the bicrystal and the perfect crystal, in our DFT code, 2 runs (52 to 54 atoms): 780 to 1,033 s each on 16 vCPUs (AMD EPYC).", "search for the weakest cut, on the learned potential PET-MAD (54 atoms): 48 s on 16 vCPUs (AMD EPYC).", "r²SCAN relaxation and single point of the cleaved cell, in our DFT code (54 atoms): 1,736 s on 16 vCPUs (AMD EPYC).", "PBEsol relaxation of the bulk, in our DFT code (1 atoms): 12 s on 16 vCPUs (AMD EPYC).", "PBEsol single points of the bicrystal and the perfect crystal, in our DFT code (27 atoms): 368 s on 16 vCPUs (AMD EPYC).", "PBEsol single point of the cleaved cell, in our DFT code (54 atoms): 178 s on 16 vCPUs (AMD EPYC).", "RPBE relaxation of the bulk, in our DFT code (1 atoms): 13 s on 16 vCPUs (AMD EPYC).", "RPBE single points of the bicrystal and the perfect crystal, in our DFT code (27 atoms): 308 s on 16 vCPUs (AMD EPYC).", "RPBE single point of the cleaved cell, in our DFT code (54 atoms): 231 s on 16 vCPUs (AMD EPYC)."]}